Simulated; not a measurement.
{"formula": "SnSe", "space_group": "Pnma", "property": "electronic permittivity and Born charges", "method": {"name": "HSE06 perturbation theory, with the ions held, on the structure from r²SCAN+rVV10", "program": "dft", "known_error": "In our tests of HSE06 on 19 crystals without moments, the electronic permittivity was typically 2% from the measured one, and at worst 35% too low."}, "notes": ["The structure's stability wasn't tested in HSE06.", "The values leave out spin–orbit coupling."], "caution": "Some of these results are doubtful; see the notes after them.", "structure": {"cell": {"a": 11.528, "b": 4.121, "c": 4.576}, "sites": [["Sn", "4c", 0.1179, 0.25, 0.1161], ["Se", "4c", 0.3536, 0.25, 0.0145]], "relaxed_in": "r²SCAN+rVV10", "starting_structure": "a calculated one from the Materials Project"}, "values": {"electronic_permittivity": null, "refractive_index": null, "principal_refractive_indices": null, "birefringence": null, "reflectance_below_the_gap": null, "electronic_polarisability_Å3_per_formula_unit": null, "electronic_permittivity_tensor": null, "born_charges_e": null}, "ground_state": {"method": "r²SCAN+rVV10", "program": "dft", "energy_above_hull_meV_per_atom": 0, "magnetic_order": "none"}, "notes_on_the_results": {"notes": ["The numbers that follow are only as calculated, and are too unsure to count as results. The response to a field didn't converge with the k-points of our usual mesh, and no finer one was run.", "Electronic permittivity ε∞, with the ions held: 12.39 along a, 14.66 along b and 12.62 along c, with a mean of 13.23. Well below the gap and above the vibrations, the mean gives a refractive index of 3.637, and the birefringence is 0.310. Light that passes straight through the layers has indices of 3.553 and 3.829, which differ by 0.277.", "Born charges in e, as means over directions: Sn +3.59 (principal values +3.10, +3.79 and +3.89), Se −3.59 (principal values −4.18, −3.89 and −2.71).", "Where the gap without exact exchange is narrow or closed, as it is here, HSE06's electronic permittivity can be far off.", "The remaining notes are on the crystal's structure and ground state.", "At its size, the gap in r²SCAN+rVV10 is typically 20 to 40% too narrow, by our tests, and can be under half the real one."]}, "run_times": {"this_property": ["HSE06 single point (8 atoms, 40 k-points): 63 s on 16 vCPUs (AMD EPYC).", "HSE06 DFPT permittivity and Born charges with their ground state (8 atoms, 40 k-points): 11 min on 16 vCPUs (AMD EPYC).", "Together these used 3.1 vCPU-hours."]}}